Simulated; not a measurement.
{"formula": "Zn2TiO4", "space_group": "P4_322", "property": "orbital make-up of the electronic states", "method": {"name": "r²SCAN, with Löwdin's projections of the states", "program": "our DFT code", "known_error": "In our tests on 61 crystals, our DFT code and VASP agreed within 0.05 eV on a centre and 1 point on a share nine times in ten, but another choice of orbitals often changes a share by 10 to 60% of itself, and typically moves a centre by 0.1 eV, or by 0.3 for an early metal's d and 0.7 for a metal's p."}, "notes": ["Our DFT code projects the states on free atoms' orbitals, made orthogonal by Löwdin's method, and our own script averages over energy, so counts and shares are approximate.", "A shell's centre is the mean energy of the middle 80% of its filled states, over all its element's atoms, and its marks are the means around their 10% and 90% points. Its count includes its share of the bonds, so a formally empty shell has one too.", "What a shell has below the lowest energy that is counted, as in the 2s bands of N, O and F, is left out, so its count can be short.", "In our tests against measurement (in arXiv:1505.05245 and arXiv:2007.11150), r²SCAN put the d states of Zn and Cd 1.6 to 3.2 eV too high.", "Energies are from the valence-band top, and states are counted down to −12 eV, or −17 for Zn 3d. A shell may have gaps between its marks, so its centre is a mean and needn't be a level. Weight in a distant band can pull a mark far out, and the centre too.", "The shares of the highest filled and the lowest empty state are means over any states that are degenerate with them. Those within 0.3 eV can differ, since a flatter band nearby can outweigh that state.", "The rest of the states lies in shells that aren't named, such as most elements' outer s, or in no orbital, as between the atoms. Most metals' empty p shells aren't projected on, so their neighbours' counts and shares take in part of that weight.", "The remaining notes are on the crystal's structure and ground state.", "The gap in r²SCAN is typically 20 to 30% too narrow, by our tests."], "values": {"filled_shells": {"Zn 3d": {"electrons_per_atom": 9.9, "centre_eV": -4.37, "lower_mark_eV": -5.4, "upper_mark_eV": -2.1}, "Ti 3d": {"electrons_per_atom": 1.9, "centre_eV": -3.52, "lower_mark_eV": -5.6, "upper_mark_eV": -1.4}, "O 2p": {"electrons_per_atom": 5.1, "centre_eV": -2.76, "lower_mark_eV": -5.4, "upper_mark_eV": -0.5}}, "shares_within_0.3_eV_of_the_valence_band_top_percent": {"O 2p": 78, "Zn 3d": 18, "Ti 3d": 2, "the rest": 2}, "shares_within_0.3_eV_of_the_conduction_band_bottom_percent": {"Ti 3d": 78, "O 2p": 9, "the rest": 13}, "shares_of_the_highest_filled_state_percent": {"O 2p": 78, "Zn 3d": 19, "Ti 3d": 2, "the rest": 1}, "shares_of_the_lowest_empty_state_percent": {"Ti 3d": 76, "O 2p": 7, "the rest": 17}}, "structure": {"cell": {"a": 6, "c": 8.38}, "sites": [["Zn", "4a", 0, 0.2432, 0], ["Zn", "4c", 0.2533, 0.2533, 0.625], ["Ti", "4b", 0.5, 0.2377, 0], ["O", "8d", 0.0244, 0.2647, 0.2502], ["O", "8d", 0.2651, 0.4845, 0.0168]], "relaxed_in": "r²SCAN", "starting_structure": "a measured one from the Crystallography Open Database"}, "ground_state": {"method": "r²SCAN", "program": "our DFT code", "energy_above_hull_meV_per_atom": 12, "magnetic_order": "none"}, "run_times": {"this_property": ["Our DFT code, r²SCAN single point with density of states (28 atoms, 75 k-points, 700-point k-mesh for the density of states): 81 s on 16 vCPUs (AMD EPYC)."]}}